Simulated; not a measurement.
{"formula": "C12H12CuN10O2", "space_group": "P2_1/c", "property": "electric field gradients and quadrupole couplings", "method": {"name": "r²SCAN+rVV10", "program": "dft", "known_error": "In our tests on 74 crystals, none a known magnet or with a U, 83 quadrupole couplings lay typically 10% from the measured ones, but small ones can be far off, and in four salts with nearly degenerate d orbitals Fe's Mössbauer splittings were mostly 1.6 to 3 times too large."}, "notes": ["The gradients are for atoms at rest. Vzz is the tensor's principal value of largest size. A coupling is the size of eQVzz/h, for the isotope's tabulated quadrupole moment Q (Stone, IAEA, INDC(NDS)-0833, 2021). A site's number counts its element's sites in the structure's order.", "The gradients are those of the magnetic state, whose order, uneven filling of the orbitals or slight distortion can give a site a gradient or an asymmetry that the structure's symmetry forbids. Where it makes a site's atoms differ, the largest is given. An NQR line leaves out the hyperfine field of that order, which would split it.", "Our tests had no ²H, and no ¹⁴N in a molecule. Where water or a CH₃, NH₃ or NH₄ group turns, a measured coupling is an average, and can be far smaller.", "The remaining notes are on the crystal's structure and ground state.", "r²SCAN binds monovalent Cu in oxides too weakly against divalent Cu and the metal, by about 0.1 eV for each Cu atom in our test against measurement. So it makes Cu₂O unstable against CuO and Cu, though the real one is stable.", "Without a U, the gap in r²SCAN+rVV10 of a compound with moments on an open d shell can be several times too narrow.", "r²SCAN+rVV10 can choose the wrong magnetic order, or give one to a crystal that really has none."], "caution": "Some of these results are doubtful; see the notes after them.", "values": {"sites": {"Cu": {"Vzz_1e21_V_per_m2": -14.8, "asymmetry": 0.11, "Vzz_axis": "at 89° to its shortest bond (to N)", "isotope": "63Cu", "quadrupole_coupling_size_MHz": 78.9, "highest_NQR_line_MHz": 39.5}, "C1": {"Vzz_1e21_V_per_m2": -1.42, "asymmetry": 0.71}, "C2": {"Vzz_1e21_V_per_m2": -2.11, "asymmetry": 0.96}, "C3": {"Vzz_1e21_V_per_m2": 3.3, "asymmetry": 0.89}, "C4": {"Vzz_1e21_V_per_m2": 2.87, "asymmetry": 0.2}, "C5": {"Vzz_1e21_V_per_m2": 3.28, "asymmetry": 0.16}, "C6": {"Vzz_1e21_V_per_m2": 4.09, "asymmetry": 0.06}, "O": {"Vzz_1e21_V_per_m2": -12.2, "asymmetry": 0.88, "isotope": "17O", "quadrupole_coupling_size_MHz": 7.56, "highest_NQR_line_MHz": 2.04}, "N1": {"Vzz_1e21_V_per_m2": -7.93, "asymmetry": 0.5, "isotope": "14N", "quadrupole_coupling_size_MHz": 3.92, "highest_NQR_line_MHz": 3.42}, "N2": {"Vzz_1e21_V_per_m2": -5.37, "asymmetry": 0.95, "isotope": "14N", "quadrupole_coupling_size_MHz": 2.66, "highest_NQR_line_MHz": 2.62}, "N3": {"Vzz_1e21_V_per_m2": -8.43, "asymmetry": 0.62, "isotope": "14N", "quadrupole_coupling_size_MHz": 4.17, "highest_NQR_line_MHz": 3.77}, "N4": {"Vzz_1e21_V_per_m2": -9.03, "asymmetry": 0.53, "isotope": "14N", "quadrupole_coupling_size_MHz": 4.46, "highest_NQR_line_MHz": 3.93}, "N5": {"Vzz_1e21_V_per_m2": -5.66, "asymmetry": 0.04, "isotope": "14N", "quadrupole_coupling_size_MHz": 2.8, "highest_NQR_line_MHz": 2.13}, "H1": {"Vzz_1e21_V_per_m2": 3.28, "asymmetry": 0.13, "isotope": "2H", "quadrupole_coupling_size_MHz": 0.227, "highest_NQR_line_MHz": 0.177}, "H2": {"Vzz_1e21_V_per_m2": 3.47, "asymmetry": 0.12, "isotope": "2H", "quadrupole_coupling_size_MHz": 0.239, "highest_NQR_line_MHz": 0.187}, "H3": {"Vzz_1e21_V_per_m2": 2.69, "asymmetry": 0.09, "isotope": "2H", "quadrupole_coupling_size_MHz": 0.186, "highest_NQR_line_MHz": 0.143}, "H4": {"Vzz_1e21_V_per_m2": 2.77, "asymmetry": 0.07, "isotope": "2H", "quadrupole_coupling_size_MHz": 0.191, "highest_NQR_line_MHz": 0.147}, "H5": {"Vzz_1e21_V_per_m2": 2.76, "asymmetry": 0.04, "isotope": "2H", "quadrupole_coupling_size_MHz": 0.191, "highest_NQR_line_MHz": 0.145}, "H6": {"Vzz_1e21_V_per_m2": 2.72, "asymmetry": 0.07, "isotope": "2H", "quadrupole_coupling_size_MHz": 0.188, "highest_NQR_line_MHz": 0.144}}}, "structure": {"cell": {"a": 7.846, "b": 12.56, "c": 7.289, "beta": 99.82}, "sites": [["Cu", "2a", 0, 0, 0], ["C", "4e", 0.0579, 0.2173, 0.9573], ["C", "4e", 0.2043, 0.1695, 0.8916], ["C", "4e", 0.3179, 0.0081, 0.8188], ["C", "4e", 0.3368, 0.2259, 0.8318], ["C", "4e", 0.4524, 0.0588, 0.7527], ["C", "4e", 0.4633, 0.1691, 0.7616], ["O", "4e", 0.1735, 0.0177, 0.3044], ["N", "4e", 0.0147, 0.1812, 0.4701], ["N", "4e", 0.0621, 0.6539, 0.4897], ["N", "4e", 0.1365, 0.6836, 0.9679], ["N", "4e", 0.1829, 0.7179, 0.4432], ["N", "4e", 0.197, 0.0621, 0.8882], ["H", "4e", 0.113, 0.0676, 0.3752], ["H", "4e", 0.1735, 0.5512, 0.8676], ["H", "4e", 0.3058, 0.5779, 0.3183], ["H", "4e", 0.337, 0.1879, 0.3382], ["H", "4e", 0.4314, 0.7106, 0.7869], ["H", "4e", 0.4504, 0.5122, 0.8002]], "relaxed_in": "r²SCAN+rVV10", "starting_structure": "a measured one from the Crystallography Open Database"}, "ground_state": {"method": "r²SCAN+rVV10", "program": "dft", "energy_above_hull_meV_per_atom": 246, "magnetic_order": "ferromagnetic", "kind_of_order_is_decided_in_this_method": false}, "notes_on_the_results": {"notes": ["Among the atoms of Cu, Vzz lies along 2 different directions.", "By Löwdin's projections, Cu's d orbitals hold 9.30 electrons, and dxy + dx²−y² − (dxz + dyz)/2 − dz² is −0.58, with z along the axis of Vzz. These counts move charge from anions to cations, so they compare only between sites with like neighbours, and to about 0.03 electron. A positive imbalance makes Vzz more positive, but uneven p orbitals, which aren't counted, often outweigh it.", "Where the asymmetry is near 1, Vzz's sign and axis say little.", "The remaining notes are on the crystal's structure and ground state.", "The magnetic order is undecided, since the lowest states are too close to rank with confidence. The spins lie 7.3 Å or more apart and hardly couple, so they would be paramagnetic at all but the lowest temperatures."]}, "run_times": {"this_property": ["r²SCAN+rVV10 single point with electric field gradients (74 atoms, 72 k-points, spin-polarised): 65 s on 16 vCPUs (AMD EPYC).", "r²SCAN+rVV10 single point (74 atoms, 72 k-points, spin-polarised): 5.4 min on 16 vCPUs (Intel Xeon).", "Together these used 1.7 vCPU-hours."]}}